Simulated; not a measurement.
{"film": "Rh", "face": "Rh(211)", "precursor": "Rh(EtCp)(cod)", "co_reactants": ["O2", "H2"], "abbreviations": {"EtCpH": "1-ethylcyclopentadiene, C7H10", "EtCp": "ethylcyclopentadienyl, C7H9", "cod": "1,5-cyclooctadiene, C8H12"}, "about": "A calculated cycle of thermal atomic layer deposition (ALD), in growth on one face of the film itself, so it says nothing of nucleation on another material. Its values are calculated, and use a measurement only where they say so. The precursor and the process may never have been tried, and volatility wasn't calculated. * marks an adsorbed species, (g) a gas and (s) a solid. Formulas show which atoms are joined, and no multiple bonds.", "caveat": "In rev-vdW-DF2's tests of this slab with Cl, CO and an adatom, a finer k-mesh than the energies' moved an energy of adsorption by up to 0.02 eV (1.3%), a wider cell (where the site was the same) by 0.006 eV (0.4%), and more held layers by 0.03 eV (1.7%), where the percentages are of those energies' mean size. The clean slab has no moment in rev-vdW-DF2, but r²SCAN+rVV10 has a magnetic state that is 2 meV an atom lower, which isn't used.", "series": ["Thermal ALD on Rh(211) with O2 and then H2, in which the metal's precursor changes", "Thermal ALD on Rh(211) from Rh(EtCp)(cod), in which the co-reactant changes", "Thermal ALD from Rh(EtCp)(cod) and O2 and then H2, in which the film or its face changes"], "conditions": "Rh(EtCp)(cod) at 10 Pa for 2 s, then O2 at 100 Pa for 10 s, then H2 at 100 Pa for 10 s, each followed by 5 s in vacuum.", "method": {"slab": "The slab was cut from the crystal at rev-vdW-DF2's lattice (a = 3.811 Å), and is 8.4 Å thick, with its lowest 50% of atoms held. It has (111) terraces three atoms wide, between (100) steps.", "dft": "Plane-wave PAW DFT in our DFT code. Each adsorbed fragment and each step was calculated alone on a slab about 11 to 14 Å wide. Learned potentials proposed poses and paths, and rev-vdW-DF2 gave the structures and the adsorbates' harmonic vibrations. r²SCAN+rVV10, optB88-vdW and RPBE are single points on those. optB88-vdW is close kin to rev-vdW-DF2, so their agreement shows little. RPBE has no dispersion, and can leave a molecule unbound on those structures, which acts as a false barrier to its landing, so its kinetics means little for bulky precursors.", "network": "The steps were listed by rule: the loss of each ligand, the scissions of small fragments, chosen transfers of H and of ligands, and the ways to volatile products. A step outside that list may be faster. A metal complex or silane that any of our cycles doses is taken only in the pose in which it lands, even where a step makes it on the face. Some have a form that is lower by 0.2 to about 2 eV, so such a step can be far too slow. A larger ligand breaks down only by the one or two routes that a rough search with the learned potential PET-MAD found easiest, and takes H in one order. That choice matters: for one Ru precursor, adding other cycles' carbon fragments cut the growth 7 to 600 times, and the precursor's own deposition thousands of times.", "rates": "Harmonic transition-state theory, on the adsorbates' own modes less a saddle's lowest, with those under 50 cm⁻¹ raised to that, and ideal gases with their full entropy. There's no tunnelling, and equivalent paths count once. Diffusion and a molecule's landing in its adsorbed state are assumed to have no barrier. An atom joins or leaves a solid, with no barrier, as a bare adatom. On a flat face a lone one usually lies well above the solid, so the last ligand may leave more easily at a real step or island. A metal atom can also do so with one of the face's O, as at a kink, and in a further run with one halogen. Either can give etching, which may or may not be real. Where DFT's layers of a compound film's own elements, or of Al or Zn, gather into islands, atoms also pass straight between those and the solids, which can speed etching as well as growth, though a step's values are a lone adatom's. Other atoms first have to leave theirs.", "simulation": "Our own mean-field rate equations, with 15 sites a nm² and nothing fitted to measurements, ran from the clean face for up to 100 cycles. Residues can go on building up for thousands, so even a growth that isn't marked as still changing may later fall, or stop. By-products never return, one with a metal, Si or B but no C or H leaves no faster than its vapour pressure in that functional allows (where it isn't also a reactant, and the calculated solids and 100 Pa of O2 can make it up; RPBE's is often many powers of ten above the others', and can give false etching), and the face keeps its structure. In a cycle, residues stay on top and block the face, and a solid that their chemical potentials favour is only noted. The precursor was also run by itself, on the steps that all its cycles on this face share, and once more with its metal's carbides, nitrides, oxides and phosphides free to grow and one atomic layer of the film within reach. Any carbon of its own can also become graphite, with no barrier, in a third such run, and in no other. In those three its own O, and its N except on a nitride, are crowded as its other fragments are. No other solid has a surface of its own, so the model can miss the growth of an oxide that ends a real window. The cycles ended sooner only where they repeated exactly, or were very slow to integrate. Any others are marked as still changing if their deposit varied by over 5% plus 0.005 atoms a nm² in the last 30, unless they swing. A swing's mean can depend on the time steps. Bare foreign adatoms that are under 1e-20 a site name no solid, unless the face also holds islands of them, or bare carbon chains.", "crowding": "A fragment's binding weakens as in DFT's layers of it, or of one with the same two or more atoms other than H, and steeply beyond the densest, which a small cell can make too sharp for a large ligand. Any other, and NH3, is raised by the layer's spreading pressure times its van der Waals footprint, and if it's volatile by at most its binding. Any attraction in DFT's layers is left out, unless single atoms gather into islands. A gas with a calculated vapour pressure counts as volatile above 1e-4 Pa, a sharp switch that can itself start or stop the growth. Only this cycle's own layers lend their curves, so another cycle on this face may crowd the same fragment differently. A molecule that may lie on top of the layer takes almost no room, so one that evaporates slowly can pile up past a layer. A metal complex's saddle is raised as its reactants are, and any other by the mean of its two sides. There are no hydrogen bonds between unlike species, so NH3 and H2O are hindered too much. In 5678 of our rev-vdW-DF2 calculations of a fragment or a saddle in a layer of another, made after this rule was chosen, the mean rise was 0.52 eV, and 0.80 eV by this rule, whose mean error was 0.50 eV (77% of the rises' mean size). 40% of those layers were of O, CO, Cl or F, and 75% on pure metals. A full layer can jam, since a step's products need their whole size in it, which can give a false lack of growth. Growth can be very sensitive to those sizes: making one residue 7% smaller cut one cycle's a hundredfold, and giving fragments that differ only in H their own sizes, in place of one, moved some onsets by over 200 K, in several functionals alike. The model also assumes that H crowds only H, that bare metal atoms crowd only each other, that a co-reactant's own O, N, halogen, Si, B, Al or Zn species crowd only each other (but for O beside a halide or oxide precursor), and that all the rest crowd each other. In DFT's layers those groups do crowd each other. The assumption stands in for a real layer's defects and for reactions on top of it, so the groups' amounts can add up to more than a real face holds. One further run has a single group. Where a layer was calculated in two cells, and its lone fragment binds more strongly in the wider one than in the narrower, that gain is left out, as is any smaller repulsion."}, "checks_against_measurements": ["This model missed our pass mark against published processes (70% of each outcome right, and temperatures within 50 K, better than guessing their median and 75% in order). So did an earlier version, whose cases guided its changes. It ran at its own doses, on flat faces, and is fitted to no case, but wasn't built blind to any. Growth counted, self-limited or not, at any temperature that the paper tried, unless one foreign solid stayed favoured. The figures are rev-vdW-DF2's. Its new cases are too few for a pass. Of 6 processes that grew the metal, it grew it in 3, but all of those are just old cases with one more dose. In 6 that grew an oxide or a nitride, it grew no metal, but nothing else either. For 7 precursors, its temperatures of decomposition were a mean 219 K from the published ones (42% of the absolute temperature; +162 K with its sign), or 120 K (23%; +40 K) if their carbon can become graphite, against 85 K for guessing their median. Many of the published ones are only upper bounds, and one is disputed. On the old cases, which are no test of the changes, it grew the metal in 19 of the 24 that did (RPBE in 4, and rev-vdW-DF2 in 2 if every adsorbate crowds every other), and wrongly in 3 of the 11 that didn't. It was off by 78 K (16%; +58 K) in 18 lowest reported temperatures of growth, against 47 K for guessing, and by 267 K (50%; +255 K) in 8 of decomposition, or 126 K (24%; +37 K) with graphite, against 86 K. Temperatures outside 50 to 650 °C count as those ends, and without graphite 9 of the 15 precursors didn't decompose below 650 °C. Most of the processes that grew the metal burn the ligands of Ru, Rh or Ir, and none confirms the model's growth from a chloride, or of a silicide or an aluminide.", "Against the tabulated enthalpies of 26 whole reactions of 12 precursors (halides, carbonyls and RuO₄), for each molecule of precursor, the mean absolute error was 1.57 eV (47% of the mean size) in rev-vdW-DF2, 1.59 (47%) in r²SCAN+rVV10, 1.94 (57%) in optB88-vdW and 1.76 (52%) in RPBE. Every one was too far uphill in every method, so the methods' spread doesn't show this error. VASP repeated three of them in all but RPBE, and was a further 0.05 to 0.36 eV uphill (2% to 13% of the error). In rev-vdW-DF2, 93 differences between them of over 0.3 eV (5.1 on average) were 15% off, and 95% had the right sign. So rev-vdW-DF2 missed our pass mark (0.5 eV and 15%). For 3 that burn two precursors' ligands, the mean absolute error was 5.53 eV (8.9% of the mean size) in rev-vdW-DF2, 4.46 (7.1%) in r²SCAN+rVV10, 5.67 (9.1%) in optB88-vdW and 4.88 (7.8%) in RPBE. So rev-vdW-DF2 missed our pass mark (the same).", "Against 15 barriers of small molecules on Ru, Rh, Ir and NiAl, derived from measurements (three are those of functionals that match molecular beams, one of them RPBE), the mean absolute error was 0.41 eV (46% of the mean size) in rev-vdW-DF2, 0.50 (55%) in r²SCAN+rVV10, 0.35 (39%) in optB88-vdW and 0.16 (18%) in RPBE. On average rev-vdW-DF2 put the 7 from the gas 0.56 eV (77%) too low, the 5 splittings on the surface 0.29 eV (31%) too low and the 3 recombinations 0.28 eV (22%) too high. In rev-vdW-DF2, 29 differences between them of over 0.2 eV (0.87 on average) were 58% off, and 86% had the right sign. So rev-vdW-DF2 missed our pass mark (0.2 eV and 25%, with differences under 50% off and 85% right in sign). RPBE met it. Trends between faces are barely tested. No measured case had a halogen, a precursor or a large ligand, or was on Mo or a silicide.", "Against 9 binding energies of H, O and small molecules on Ru, Rh and Ir, derived from measurements, the mean absolute error was 0.33 eV (29% of the mean size) in rev-vdW-DF2, 0.49 (43%) in r²SCAN+rVV10, 0.33 (29%) in optB88-vdW and 0.29 (25%) in RPBE. In rev-vdW-DF2, all of them were too strong. RPBE's error is mostly that of NH₃ and two alkanes, which it binds too weakly or not at all. In rev-vdW-DF2, 7 differences between them of over 0.2 eV (0.61 on average) were 25% off, and 100% had the right sign. So rev-vdW-DF2 missed our pass mark (0.2 eV and 25%, with differences under 50% off and 85% right in sign). Trends between faces are barely tested. No measured case had a halogen, a precursor or a large ligand, or was on Mo or a compound."], "this_network": {"fragments": 166, "steps": {"with a saddle": 285, "with no saddle on their lowest proposed path": 1, "with an estimated top": 1, "left out for want of a value": 1}, "layers": 12, "left_out": ["Rh(EtCp)(cod)* + O* → Rh(cod)* + cyclo[C(CH2CH3)(O)CHCHCHCH]*"]}, "how_steps_are_given": "Each functional's list is the reaction energy and the barrier (electronic, in eV), and log10 of the rate constant per second at 200, 300 and 400 °C. All are for the bare face, and count from reactants that lie apart, so crowding changes them. A rate is the constant times each reactant's coverage, and a landing's is for one site at its dose's pressure. The bonds and the prefactor are rev-vdW-DF2's, and the prefactor goes with the electronic barrier at 300 °C. The lists of fastest steps rank only scissions, chosen transfers and desorption, and not additions or most other reverse steps, which may be faster.", "cycle": {"simulation": "rev-vdW-DF2's at 300 °C", "outcome": "self-limited growth", "its last cycle's balance for each Rh atom, to two figures, without traces but with side reactions, which an endless supply of gas can make huge": "Rh(EtCp)(cod)(g) + 7.4 H2(g) + 24 O2(g) → Rh(s) + 15 CO2(g) + 18 H2O(g)", "route": "One closed route along that cycle's net flows, for one unit of Rh. Others run beside it, so its net reaction needn't be the balance. On balance this route takes up no H2.", "net": {"reaction": "Rh(EtCp)(cod)(g) + 81/4 O2(g) → Rh(s) + 15 CO2(g) + 21/2 H2O(g)", "electronic energy, and free energy at 200, 300 and 400 °C with each gas at 1 bar, in eV": {"rev-vdW-DF2": [-83.48, -85.79, -86.37, -86.95], "r²SCAN+rVV10": [-82.59, -84.91, -85.48, -86.07], "optB88-vdW": [-83.5, -85.81, -86.39, -86.97], "RPBE": [-82.68, -84.99, -85.57, -86.15]}, "agreement": "The functionals agree on the sign at 300 °C, where they differ by up to 0.91 eV, or 1% of its mean size.", "by_other_methods": {"about": "Enthalpy at 298 K, partly from measurement. The gases and the solid's free atoms are in each method, in Gaussians, with rev-vdW-DF2's vibrations. The atoms condense by their elements' measured enthalpies of sublimation (CRC Handbook, 2000), and a compound forms from its elements in rev-vdW-DF2. It has no spin–orbit coupling, whose lowering of a heavy atom would put deposition further downhill. No rate or simulation uses it. Against the tabulated enthalpies of 12 reductions of gaseous halides and oxides by H₂, the mean absolute error was 0.46 eV (20% of the mean size) in ωB97M-V, 0.55 (23%) in ωB97M(2) and 0.35 (15%) in CCSD(T). So ωB97M-V missed our pass mark (0.5 eV and 15%). On the 26 reactions by which the slabs' methods were checked, the mean absolute error was 0.72 eV (21% of the mean size) in ωB97M-V, 0.85 (25%) in ωB97M(2) and 0.32 (9.4%) in CCSD(T). On the 3 that burn ligands, the mean absolute error was 1.68 eV (2.7% of the mean size) in ωB97M-V, 1.68 (2.7%) in ωB97M(2) and 0.32 (2.1%) in CCSD(T) (on the 1 that gave a value). No scored case had Rh or Ir.", "enthalpy_at_25_°C_eV": {"CCSD(T)": -88.54, "ωB97M-V": -87.37, "ωB97M(2)": -87.08}}}, "doses": [{"dose": "Rh(EtCp)(cod)", "sum": "Rh(EtCp)(cod)(g) → Rh(s) + CCHCHCHC* + 2 CCHCHCC* + 7 H2(g)", "steps": [{"step": "Rh(EtCp)(cod)(g) → Rh(EtCp)(cod)*", "rev-vdW-DF2": [-3.24, 0.0, 3.7, 3.6, 3.6], "r²SCAN+rVV10": [-3.89, 0.0, 3.7, 3.6, 3.6], "optB88-vdW": [-3.16, 0.0, 3.7, 3.6, 3.6], "RPBE": [0.31, 0.31, -4.7, -4.2, -3.9]}, {"step": "Rh(EtCp)(cod)* → Rh(cyclo[CH2CH2CHCHCH2CHCHCH])(EtCp)* + H*", "rev-vdW-DF2": [-1.03, 0.49, 9.1, 9.8, 10.3], "r²SCAN+rVV10": [-1.14, 0.53, 8.7, 9.5, 10.1], "optB88-vdW": [-1.02, 0.55, 8.5, 9.3, 9.9], "RPBE": [-0.86, 0.51, 8.9, 9.7, 10.2], "bonds_at_the_saddle": "C–H 1.53 Å", "log10_prefactor": 14.1}, {"step": "Rh(cyclo[CH2CH2CHCHCH2CHCHCH])(EtCp)* → Rh(EtCp)* + cyclo[CH2CH2CHCHCH2CHCHCH]*", "rev-vdW-DF2": [-0.98, 0.83, 4.5, 6.0, 7.1], "r²SCAN+rVV10": [-1.05, 0.85, 4.3, 5.9, 7.0], "optB88-vdW": [-1.0, 0.76, 5.2, 6.7, 7.7], "RPBE": [-1.53, 0.68, 6.0, 7.3, 8.2], "bonds_at_the_saddle": "Rh–C 3.12 Å", "log10_prefactor": 13.3}, {"step": "cyclo[CH2CH2CHCHCH2CHCHCH]* → cyclo[CCH2CH2CHCHCH2CHCH]* + H*", "rev-vdW-DF2": [-0.28, 0.34, 10.6, 11.0, 11.3], "r²SCAN+rVV10": [-0.32, 0.34, 10.6, 11.0, 11.3], "optB88-vdW": [-0.14, 0.5, 8.9, 9.6, 10.1], "RPBE": [-0.19, 0.47, 9.3, 9.9, 10.3], "bonds_at_the_saddle": "C–H 1.56 Å", "log10_prefactor": 14.0}, {"step": "cyclo[CCH2CH2CHCHCH2CHCH]* → cyclo[CCCH2CH2CHCHCH2CH]* + H*", "rev-vdW-DF2": [-0.18, 0.6, 8.4, 9.3, 9.9], "r²SCAN+rVV10": [-0.33, 0.52, 9.2, 10.0, 10.5], "optB88-vdW": [-0.11, 0.72, 7.1, 8.2, 9.0], "RPBE": [0.06, 0.88, 5.5, 6.9, 7.9], "bonds_at_the_saddle": "C–H 1.49 Å", "log10_prefactor": 14.6}, {"step": "cyclo[CCCH2CH2CHCHCH2CH]* → cyclo[CCCH2CH2CCHCH2CH]* + H*", "rev-vdW-DF2": [0.33, 0.77, 6.7, 7.9, 8.7], "r²SCAN+rVV10": [0.29, 0.78, 6.7, 7.8, 8.7], "optB88-vdW": [0.39, 0.84, 6.0, 7.3, 8.2], "RPBE": [0.49, 0.94, 4.9, 6.4, 7.5], "bonds_at_the_saddle": "C–H 1.72 Å", "log10_prefactor": 14.7}, {"step": "Rh(EtCp)* → Rh(cyclo[C(CHCH3)CHCHCHCH])* + H*", "rev-vdW-DF2": [-0.35, 0.57, 8.2, 9.1, 9.7], "r²SCAN+rVV10": [-0.44, 0.57, 8.2, 9.0, 9.6], "optB88-vdW": [-0.27, 0.65, 7.4, 8.3, 9.1], "RPBE": [-0.13, 0.58, 8.1, 8.9, 9.6], "bonds_at_the_saddle": "C–H 1.43 Å", "log10_prefactor": 14.0}, {"step": "cyclo[CCCH2CH2CCHCH2CH]* → cyclo[CCCH2CH2CCCH2CH]* + H*", "rev-vdW-DF2": [-0.66, 0.28, 11.2, 11.5, 11.7], "r²SCAN+rVV10": [-0.75, 0.28, 11.2, 11.5, 11.7], "optB88-vdW": [-0.57, 0.39, 10.0, 10.5, 10.9], "RPBE": [-0.41, 0.56, 8.2, 9.1, 9.6], "bonds_at_the_saddle": "C–H 1.57 Å", "log10_prefactor": 14.0}, {"step": "Rh(cyclo[C(CHCH3)CHCHCHCH])* → Rh* + cyclo[C(CHCH3)CHCHCHCH]*", "rev-vdW-DF2": [0.1, 0.47, 8.1, 9.0, 9.6], "r²SCAN+rVV10": [0.11, 0.48, 8.1, 8.9, 9.5], "optB88-vdW": [0.07, 0.46, 8.3, 9.1, 9.7], "RPBE": [0.23, 0.53, 7.5, 8.5, 9.1], "bonds_at_the_saddle": "Rh–C 2.89 Å", "log10_prefactor": 13.2}, {"step": "cyclo[CCCH2CH2CCCH2CH]* → cyclo[CCCH2CHCCCHCH2]* + H*", "rev-vdW-DF2": [-0.08, 0.67, 7.1, 8.2, 8.9], "r²SCAN+rVV10": [-0.11, 0.69, 7.0, 8.0, 8.8], "optB88-vdW": [-0.02, 0.76, 6.1, 7.3, 8.2], "RPBE": [0.06, 0.82, 5.5, 6.8, 7.8], "bonds_at_the_saddle": "C–H 1.58 Å", "log10_prefactor": 14.1}, {"step": "cyclo[CCCH2CHCCCHCH2]* → CCHCH2CCCH2CHC*", "rev-vdW-DF2": [-0.37, 0.92, 4.0, 5.6, 6.8], "r²SCAN+rVV10": [-0.47, 0.91, 4.1, 5.7, 6.9], "optB88-vdW": [-0.29, 0.95, 3.6, 5.4, 6.6], "RPBE": [-0.28, 0.92, 3.9, 5.6, 6.8], "bonds_at_the_saddle": "C–C 1.94 Å", "log10_prefactor": 13.7}, {"step": "cyclo[C(CHCH3)CHCHCHCH]* → cyclo[C(CHCH2)CHCHCHCH]* + H*", "rev-vdW-DF2": [-0.35, 0.35, 9.9, 10.3, 10.7], "r²SCAN+rVV10": [-0.42, 0.31, 10.3, 10.7, 11.0], "optB88-vdW": [-0.28, 0.47, 8.6, 9.3, 9.8], "RPBE": [-0.34, 0.44, 9.0, 9.6, 10.0], "bonds_at_the_saddle": "C–H 1.37 Å", "log10_prefactor": 13.4}, {"step": "cyclo[C(CHCH2)CHCHCHCH]* → cyclo[C(CHCH)CHCHCHCH]* + H*", "rev-vdW-DF2": [0.24, 0.75, 6.3, 7.5, 8.3], "r²SCAN+rVV10": [0.16, 0.74, 6.3, 7.5, 8.3], "optB88-vdW": [0.36, 0.85, 5.2, 6.5, 7.5], "RPBE": [0.54, 0.96, 4.0, 5.5, 6.6], "bonds_at_the_saddle": "C–H 1.64 Å", "log10_prefactor": 14.0}, {"step": "CCHCH2CCCH2CHC* → CCHCH2CCCHCHC* + H*", "rev-vdW-DF2": [-0.51, 0.56, 8.4, 9.3, 9.9], "r²SCAN+rVV10": [-0.62, 0.53, 8.8, 9.6, 10.1], "optB88-vdW": [-0.47, 0.63, 7.6, 8.6, 9.3], "RPBE": [-0.52, 0.56, 8.4, 9.3, 9.9], "bonds_at_the_saddle": "C–H 1.52 Å", "log10_prefactor": 14.2}, {"step": "cyclo[C(CHCH)CHCHCHCH]* → cyclo[C(CHCH)CCHCHCH]* + H*", "rev-vdW-DF2": [-0.11, 0.56, 9.0, 9.8, 10.3], "r²SCAN+rVV10": [-0.25, 0.49, 9.7, 10.4, 10.8], "optB88-vdW": [0.03, 0.7, 7.4, 8.5, 9.2], "RPBE": [0.29, 0.95, 4.8, 6.3, 7.4], "bonds_at_the_saddle": "C–H 1.58 Å", "log10_prefactor": 14.7}, {"step": "CCHCH2CCCHCHC* → CCH2CHC* + CCHCHC*", "rev-vdW-DF2": [-0.07, 1.6, -3.7, -0.7, 1.4], "r²SCAN+rVV10": [-0.24, 1.55, -3.2, -0.3, 1.7], "optB88-vdW": [0.0, 1.69, -4.6, -1.5, 0.7], "RPBE": [-0.09, 1.65, -4.2, -1.1, 1.0], "bonds_at_the_saddle": "C–C 1.97 Å", "log10_prefactor": 13.4}, {"step": "cyclo[C(CHCH)CCHCHCH]* → cyclo[C(CHC)CCHCHCH]* + H*", "rev-vdW-DF2": [-0.07, 0.6, 7.8, 8.8, 9.5], "r²SCAN+rVV10": [-0.16, 0.6, 7.9, 8.8, 9.5], "optB88-vdW": [-0.02, 0.67, 7.1, 8.2, 8.9], "RPBE": [-0.14, 0.54, 8.5, 9.3, 9.9], "bonds_at_the_saddle": "C–H 1.60 Å", "log10_prefactor": 14.0}, {"step": "cyclo[C(CHC)CCHCHCH]* → cyclo[C(CHC)CCCHCH]* + H*", "rev-vdW-DF2": [0.11, 0.68, 7.3, 8.3, 9.1], "r²SCAN+rVV10": [0.11, 0.73, 6.8, 7.9, 8.7], "optB88-vdW": [0.16, 0.75, 6.5, 7.7, 8.5], "RPBE": [0.15, 0.73, 6.7, 7.9, 8.7], "bonds_at_the_saddle": "C–H 1.57 Å", "log10_prefactor": 14.3}, {"step": "cyclo[C(CHC)CCCHCH]* → CCHCHC(C)CHC*", "rev-vdW-DF2": [-0.38, 0.5, 8.5, 9.3, 9.9], "r²SCAN+rVV10": [-0.46, 0.55, 8.0, 8.9, 9.5], "optB88-vdW": [-0.39, 0.56, 7.9, 8.8, 9.5], "RPBE": [-0.37, 0.55, 8.0, 8.9, 9.5], "bonds_at_the_saddle": "C–C 1.86 Å", "log10_prefactor": 13.7}, {"step": "CCHCHC(C)CHC* → CCHCHCC* + CHC*", "rev-vdW-DF2": [-0.45, 1.13, 2.1, 4.1, 5.5], "r²SCAN+rVV10": [-0.55, 1.18, 1.5, 3.6, 5.1], "optB88-vdW": [-0.35, 1.21, 1.1, 3.3, 4.8], "RPBE": [-0.42, 1.2, 1.3, 3.4, 4.9], "bonds_at_the_saddle": "C–C 2.04 Å", "log10_prefactor": 14.0}, {"step": "CCH2CHC* → CCHCHC* + H*", "rev-vdW-DF2": [-0.33, 0.63, 8.0, 8.9, 9.6], "r²SCAN+rVV10": [-0.41, 0.62, 8.1, 9.0, 9.6], "optB88-vdW": [-0.25, 0.74, 6.9, 8.0, 8.7], "RPBE": [-0.19, 0.75, 6.7, 7.8, 8.6], "bonds_at_the_saddle": "C–H 1.41 Å", "log10_prefactor": 14.4}, {"step": "CCHCHC* → CCHCC* + H*", "rev-vdW-DF2": [0.57, 1.16, 3.1, 5.0, 6.3], "r²SCAN+rVV10": [0.58, 1.22, 2.5, 4.5, 5.9], "optB88-vdW": [0.7, 1.3, 1.6, 3.7, 5.2], "RPBE": [0.71, 1.31, 1.5, 3.6, 5.2], "bonds_at_the_saddle": "C–H 1.64 Å", "log10_prefactor": 15.2}, {"step": "CCHCC* → CCHC* + C*", "rev-vdW-DF2": [-0.58, 0.91, 3.8, 5.4, 6.6], "r²SCAN+rVV10": [-0.74, 0.92, 3.6, 5.3, 6.5], "optB88-vdW": [-0.57, 0.94, 3.4, 5.2, 6.4], "RPBE": [-0.64, 0.88, 4.0, 5.7, 6.8], "bonds_at_the_saddle": "C–C 1.96 Å", "log10_prefactor": 13.4}, {"step": "CCHCHC* + C* → CCHCHCC*", "rev-vdW-DF2": [0.3, 1.61, -3.7, -0.7, 1.4], "r²SCAN+rVV10": [0.46, 1.79, -5.6, -2.3, 0.0], "optB88-vdW": [0.18, 1.58, -3.4, -0.5, 1.6], "RPBE": [0.21, 1.61, -3.7, -0.7, 1.4], "bonds_at_the_saddle": "C–C 2.03 Å", "log10_prefactor": 13.4}, {"step": "CCHC* + H* → CHCHC*", "rev-vdW-DF2": [-0.36, 0.61, 6.5, 7.7, 8.5], "r²SCAN+rVV10": [-0.32, 0.65, 6.1, 7.3, 8.2], "optB88-vdW": [-0.46, 0.63, 6.3, 7.5, 8.4], "RPBE": [-0.5, 0.63, 6.4, 7.5, 8.4], "bonds_at_the_saddle": "C–H 1.56 Å", "log10_prefactor": 13.0}, {"step": "CHCHC* + CHC* → CCHCHCHC*", "rev-vdW-DF2": [0.08, 1.25, -0.5, 1.8, 3.4], "r²SCAN+rVV10": [0.24, 1.39, -2.1, 0.5, 2.3], "optB88-vdW": [0.01, 1.25, -0.6, 1.7, 3.4], "RPBE": [0.09, 1.32, -1.3, 1.2, 2.9], "bonds_at_the_saddle": "C–C 2.01 Å", "log10_prefactor": 12.8}, {"step": "2 H* → H2*, with no saddle by assumption", "times": "7", "note": "Many starts of H2* fell apart as they relaxed on the learned potential PET-MAD, so the simulation lets it split and rejoin with no saddle, beside any path that has one. DFT didn't test that.", "reaction_energy_eV": {"rev-vdW-DF2": 0.54, "r²SCAN+rVV10": 0.6, "optB88-vdW": 0.52, "RPBE": 0.48}}, {"step": "H2* → H2(g)", "times": "7", "rev-vdW-DF2": [0.59, 0.59, 8.3, 9.3, 10.0], "r²SCAN+rVV10": [0.75, 0.75, 6.5, 7.8, 8.7], "optB88-vdW": [0.52, 0.52, 9.0, 9.8, 10.4], "RPBE": [0.38, 0.38, 10.5, 11.1, 11.5], "log10_prefactor": 14.4}, {"step": "Rh* → Rh(s)", "reaction_energy_eV": {"rev-vdW-DF2": -0.4, "r²SCAN+rVV10": -0.39, "optB88-vdW": -0.38, "RPBE": -0.34}}]}, {"dose": "O2", "sum": "CCHCHCHC* + 2 CCHCHCC* + 81/4 O2(g) → 15 CO2(g) + 7/2 H2O(g) + 7 O*", "steps": [{"step": "CCHCHCHC* → CHCHC* + CHC*", "rev-vdW-DF2": [-0.08, 1.17, 1.4, 3.5, 5.0], "r²SCAN+rVV10": [-0.24, 1.15, 1.6, 3.7, 5.1], "optB88-vdW": [-0.01, 1.24, 0.7, 2.9, 4.4], "RPBE": [-0.09, 1.22, 0.9, 3.0, 4.6], "bonds_at_the_saddle": "C–C 2.01 Å", "log10_prefactor": 13.8}, {"step": "CCHCHCC* → CCHCHC* + C*", "times": "2", "rev-vdW-DF2": [-0.3, 1.31, -0.2, 2.2, 3.9], "r²SCAN+rVV10": [-0.46, 1.33, -0.4, 2.0, 3.7], "optB88-vdW": [-0.18, 1.4, -1.1, 1.4, 3.2], "RPBE": [-0.21, 1.4, -1.1, 1.4, 3.2], "bonds_at_the_saddle": "C–C 2.03 Å", "log10_prefactor": 13.7}, {"step": "O2(g) → O2*", "times": "81/4", "rev-vdW-DF2": [-2.22, 0.0, 5.2, 5.1, 5.1], "r²SCAN+rVV10": [-2.15, 0.0, 5.2, 5.1, 5.1], "optB88-vdW": [-2.24, 0.0, 5.2, 5.1, 5.1], "RPBE": [-1.64, 0.0, 5.2, 5.1, 5.1]}, {"step": "O2* → 2 O*", "times": "81/4", "rev-vdW-DF2": [-2.45, 0.23, 10.8, 11.2, 11.5], "r²SCAN+rVV10": [-2.6, 0.33, 9.7, 10.3, 10.7], "optB88-vdW": [-2.46, 0.2, 11.1, 11.4, 11.7], "RPBE": [-2.34, 0.22, 10.9, 11.3, 11.6], "bonds_at_the_saddle": "O–O 1.72 Å", "log10_prefactor": 13.2}, {"step": "CCHCHC* + O* → CCHCHCO*", "times": "2", "rev-vdW-DF2": [0.19, 1.17, 0.2, 2.3, 3.9], "r²SCAN+rVV10": [0.28, 1.21, -0.2, 2.1, 3.6], "optB88-vdW": [0.14, 1.19, 0.0, 2.2, 3.8], "RPBE": [0.21, 1.35, -1.7, 0.8, 2.6], "bonds_at_the_saddle": "C–O 1.86 Å", "log10_prefactor": 12.7}, {"step": "CCHCHCO* → CHCHC* + CO*", "times": "2", "rev-vdW-DF2": [-1.01, 0.23, 11.3, 11.8, 12.1], "r²SCAN+rVV10": [-1.1, 0.21, 11.5, 11.9, 12.2], "optB88-vdW": [-1.05, 0.22, 11.4, 11.8, 12.2], "RPBE": [-1.38, 0.0, 13.0, 13.1, 13.1], "bonds_at_the_saddle": "C–C 1.77 Å", "log10_prefactor": 13.8}, {"step": "CHCHC* + O* → CHCHCO*", "times": "3", "rev-vdW-DF2": [0.47, 1.35, -1.5, 0.9, 2.7], "r²SCAN+rVV10": [0.49, 1.38, -1.9, 0.7, 2.5], "optB88-vdW": [0.41, 1.37, -1.8, 0.7, 2.5], "RPBE": [0.44, 1.55, -3.6, -0.8, 1.2], "bonds_at_the_saddle": "C–O 1.95 Å", "log10_prefactor": 12.8}, {"step": "CHCHCO* → C2H2* + CO*", "times": "3", "rev-vdW-DF2": [-1.02, 0.44, 9.1, 9.8, 10.4], "r²SCAN+rVV10": [-1.07, 0.43, 9.2, 9.9, 10.5], "optB88-vdW": [-0.97, 0.51, 8.3, 9.2, 9.9], "RPBE": [-1.09, 0.49, 8.6, 9.4, 10.0], "bonds_at_the_saddle": "C–C 1.77 Å", "log10_prefactor": 13.7}, {"step": "C2H2* → CHC* + H*", "times": "3", "rev-vdW-DF2": [-0.43, 0.21, 12.4, 12.6, 12.7], "r²SCAN+rVV10": [-0.5, 0.18, 12.7, 12.8, 12.9], "optB88-vdW": [-0.37, 0.28, 11.5, 11.9, 12.1], "RPBE": [-0.44, 0.2, 12.4, 12.6, 12.7], "bonds_at_the_saddle": "C–H 1.55 Å", "log10_prefactor": 14.4}, {"step": "CHC* → C2* + H*", "times": "4", "rev-vdW-DF2": [0.39, 1.05, 3.4, 5.1, 6.4], "r²SCAN+rVV10": [0.32, 1.05, 3.4, 5.2, 6.4], "optB88-vdW": [0.44, 1.11, 2.7, 4.6, 5.9], "RPBE": [0.48, 1.13, 2.5, 4.5, 5.8], "bonds_at_the_saddle": "C–H 1.56 Å", "log10_prefactor": 14.4}, {"step": "C2* + O* → CCO*", "times": "4", "rev-vdW-DF2": [-0.06, 1.77, -6.2, -2.9, -0.6], "r²SCAN+rVV10": [0.02, 1.87, -7.2, -3.8, -1.3], "optB88-vdW": [-0.08, 1.73, -5.8, -2.6, -0.3], "RPBE": [-0.25, 1.9, -7.6, -4.1, -1.6], "bonds_at_the_saddle": "C–O 2.06 Å", "log10_prefactor": 12.7}, {"step": "CCO* → CO* + C*", "times": "4", "rev-vdW-DF2": [-0.96, 0.45, 8.7, 9.5, 10.1], "r²SCAN+rVV10": [-1.08, 0.47, 8.5, 9.4, 10.0], "optB88-vdW": [-0.93, 0.45, 8.7, 9.5, 10.1], "RPBE": [-1.0, 0.44, 8.8, 9.6, 10.2], "bonds_at_the_saddle": "C–C 1.90 Å", "log10_prefactor": 13.5}, {"step": "C* + O* → CO*", "times": "6", "rev-vdW-DF2": [-0.45, 1.25, -0.7, 1.6, 3.3], "r²SCAN+rVV10": [-0.34, 1.33, -1.5, 1.0, 2.7], "optB88-vdW": [-0.59, 1.19, 0.0, 2.2, 3.7], "RPBE": [-0.75, 1.32, -1.4, 1.0, 2.8], "bonds_at_the_saddle": "C–O 2.04 Å", "log10_prefactor": 12.7}, {"step": "CO* + O* → CO2*", "times": "15", "rev-vdW-DF2": [0.62, 1.23, -1.0, 1.3, 2.9], "r²SCAN+rVV10": [0.47, 1.14, -0.1, 2.0, 3.5], "optB88-vdW": [0.7, 1.29, -1.7, 0.7, 2.4], "RPBE": [1.05, 1.63, -5.2, -2.2, -0.1], "bonds_at_the_saddle": "C–O 1.89 Å", "log10_prefactor": 12.1}, {"step": "CO2* → CO2(g)", "times": "15", "rev-vdW-DF2": [0.69, 0.69, 9.2, 10.5, 11.4], "r²SCAN+rVV10": [1.05, 1.05, 5.5, 7.4, 8.7], "optB88-vdW": [0.61, 0.61, 10.0, 11.2, 11.9], "RPBE": [-0.37, 0.0, 13.0, 13.1, 13.1], "log10_prefactor": 16.6}, {"step": "H* + O* → OH*", "times": "7", "rev-vdW-DF2": [-0.11, 0.82, 5.0, 6.4, 7.4], "r²SCAN+rVV10": [-0.13, 0.86, 4.5, 6.1, 7.1], "optB88-vdW": [-0.13, 0.88, 4.3, 5.9, 7.0], "RPBE": [-0.14, 0.95, 3.6, 5.3, 6.5], "bonds_at_the_saddle": "O–H 1.46 Å", "log10_prefactor": 13.6}, {"step": "2 OH* → H2O* + O*", "times": "7/2", "rev-vdW-DF2": [0.6, 0.68, 6.3, 7.4, 8.1], "r²SCAN+rVV10": [0.72, 0.75, 5.6, 6.7, 7.6], "optB88-vdW": [0.62, 0.68, 6.3, 7.3, 8.1], "RPBE": [0.54, 0.8, 5.0, 6.3, 7.2], "bonds_at_the_saddle": "O–H 1.30 Å, H–O 1.16 Å", "log10_prefactor": 13.3}, {"step": "H2O* → H2O(g)", "times": "7/2", "rev-vdW-DF2": [0.65, 0.65, 8.3, 9.4, 10.0], "r²SCAN+rVV10": [0.8, 0.8, 6.8, 8.1, 8.9], "optB88-vdW": [0.65, 0.65, 8.3, 9.3, 10.0], "RPBE": [0.23, 0.23, 12.8, 13.0, 13.1], "log10_prefactor": 15.1}]}, {"dose": "H2", "sum": "7 H2(g) + 7 O* → 7 H2O(g)", "steps": [{"step": "H2(g) → H2*", "times": "7", "rev-vdW-DF2": [-0.59, 0.0, 5.8, 5.7, 5.7], "r²SCAN+rVV10": [-0.75, 0.0, 5.8, 5.7, 5.7], "optB88-vdW": [-0.52, 0.0, 5.8, 5.7, 5.7], "RPBE": [-0.38, 0.0, 5.8, 5.7, 5.7]}, {"step": "H2* → 2 H*, with no saddle by assumption", "times": "7", "note": "Many starts of H2* fell apart as they relaxed on the learned potential PET-MAD, so the simulation lets it split and rejoin with no saddle, beside any path that has one. DFT didn't test that.", "reaction_energy_eV": {"rev-vdW-DF2": -0.54, "r²SCAN+rVV10": -0.6, "optB88-vdW": -0.52, "RPBE": -0.48}}, {"step": "H* + O* → OH*", "times": "14", "values": "as above"}, {"step": "2 OH* → H2O* + O*", "times": "7", "values": "as above"}, {"step": "H2O* → H2O(g)", "times": "7", "values": "as above"}]}]}, "competing_reactions": {"fastest_steps_of_each_reactant_and_ligand": {"Rh(EtCp)(cod)*": [{"step": "Rh(EtCp)(cod)* → Rh(cyclo[CH2CH2CHCHCH2CHCHCH])(EtCp)* + H*", "values": "as above"}, {"step": "Rh(EtCp)(cod)* → Rh(cyclo[CCH2CH2CHCHCH2CH2CH])(EtCp)* + H*", "rev-vdW-DF2": [-1.4, 0.47, 8.9, 9.6, 10.1], "r²SCAN+rVV10": [-1.54, 0.46, 9.1, 9.8, 10.3], "optB88-vdW": [-1.29, 0.55, 8.1, 8.9, 9.5], "RPBE": [-1.49, 0.61, 7.5, 8.4, 9.1], "bonds_at_the_saddle": "C–H 1.57 Å", "log10_prefactor": 13.8}, {"step": "Rh(EtCp)(cod)* → Rh(cod)* + (EtCp)*", "rev-vdW-DF2": [-1.69, 0.45, 8.8, 9.6, 10.1], "r²SCAN+rVV10": [-1.73, 0.51, 8.2, 9.1, 9.7], "optB88-vdW": [-1.74, 0.47, 8.6, 9.4, 10.0], "RPBE": [-2.4, 0.39, 9.4, 10.1, 10.6], "bonds_at_the_saddle": "Rh–C 2.27 Å", "log10_prefactor": 13.5}, {"step": "Rh(EtCp)(cod)* → Rh(EtCp)(cod)(g)", "rev-vdW-DF2": [3.24, 3.24, -16.5, -10.3, -6.0], "r²SCAN+rVV10": [3.89, 3.89, -23.3, -16.0, -10.8], "optB88-vdW": [3.16, 3.16, -15.6, -9.6, -5.4], "RPBE": [-0.31, 0.0, 13.0, 13.1, 13.1], "log10_prefactor": 18.2}], "O2*": [{"step": "O2* → 2 O*", "values": "as above"}, {"step": "O2* → O2(g)", "rev-vdW-DF2": [2.22, 2.22, -6.6, -2.6, 0.2], "r²SCAN+rVV10": [2.15, 2.15, -5.9, -2.0, 0.7], "optB88-vdW": [2.24, 2.24, -6.9, -2.8, 0.0], "RPBE": [1.64, 1.64, -0.4, 2.5, 4.5], "log10_prefactor": 16.9}], "H2*": [{"step": "H2* → 2 H*", "rev-vdW-DF2": [-0.54, 0.01, 13.0, 13.1, 13.1], "r²SCAN+rVV10": [-0.6, 0.0, 13.0, 13.1, 13.1], "optB88-vdW": [-0.52, 0.03, 13.0, 13.1, 13.1], "RPBE": [-0.48, 0.02, 13.0, 13.1, 13.1], "bonds_at_the_saddle": "H–H 1.06 Å", "log10_prefactor": 13.2}, {"step": "H2* → H2(g)", "values": "as above"}], "(EtCp)*": [{"step": "(EtCp)* → cyclo[C(CHCH3)CHCHCHCH]* + H*", "rev-vdW-DF2": [-0.36, 0.36, 10.0, 10.5, 10.8], "r²SCAN+rVV10": [-0.47, 0.31, 10.5, 10.9, 11.2], "optB88-vdW": [-0.31, 0.44, 9.1, 9.8, 10.2], "RPBE": [-0.02, 0.5, 8.5, 9.3, 9.8], "bonds_at_the_saddle": "C–H 1.42 Å", "log10_prefactor": 13.6}, {"step": "(EtCp)* + O* → cyclo[C(CHCH3)CHCHCHCH]* + OH*", "rev-vdW-DF2": [-0.47, 1.08, 2.2, 4.0, 5.3], "r²SCAN+rVV10": [-0.61, 1.09, 2.1, 3.9, 5.2], "optB88-vdW": [-0.44, 1.12, 1.8, 3.6, 5.0], "RPBE": [-0.16, 1.38, -1.0, 1.3, 3.0], "bonds_at_the_saddle": "C–H 1.38 Å, H–O 1.36 Å", "log10_prefactor": 13.5}], "cod*": [{"step": "cod* → cyclo[CH2CH2CHCHCH2CHCHCH]* + H*", "rev-vdW-DF2": [-0.4, 0.34, 10.2, 10.6, 10.9], "r²SCAN+rVV10": [-0.5, 0.29, 10.7, 11.0, 11.2], "optB88-vdW": [-0.35, 0.43, 9.2, 9.8, 10.2], "RPBE": [-0.14, 0.59, 7.5, 8.4, 9.0], "bonds_at_the_saddle": "C–H 1.37 Å", "log10_prefactor": 13.6}, {"step": "cod* → cyclo[CCH2CH2CHCHCH2CH2CH]* + H*", "rev-vdW-DF2": [-0.22, 0.4, 9.7, 10.2, 10.6], "r²SCAN+rVV10": [-0.31, 0.39, 9.8, 10.3, 10.6], "optB88-vdW": [-0.05, 0.56, 8.0, 8.8, 9.4], "RPBE": [0.02, 0.67, 6.9, 7.8, 8.5], "bonds_at_the_saddle": "C–H 1.57 Å", "log10_prefactor": 13.8}, {"step": "cod* + O* → cyclo[CCH2CH2CHCHCH2CH2CH]* + OH*", "rev-vdW-DF2": [-0.33, 1.13, 2.6, 4.4, 5.7], "r²SCAN+rVV10": [-0.44, 1.17, 2.2, 4.1, 5.4], "optB88-vdW": [-0.19, 1.2, 1.9, 3.8, 5.2], "RPBE": [-0.12, 1.48, -1.0, 1.4, 3.1], "bonds_at_the_saddle": "C–H 1.44 Å, H–O 1.25 Å", "log10_prefactor": 14.4}, {"step": "cod* → cod(g)", "rev-vdW-DF2": [2.73, 2.73, -10.5, -5.5, -2.0], "r²SCAN+rVV10": [3.17, 3.17, -15.2, -9.4, -5.3], "optB88-vdW": [2.69, 2.69, -10.1, -5.2, -1.7], "RPBE": [0.95, 0.95, 8.3, 10.1, 11.2], "log10_prefactor": 18.5}]}, "the_precursor_alone": {"about": "One dose and purge of the precursor on the clean face at 400 °C, in rev-vdW-DF2's simulation.", "gases_given_off_less_taken_up_per_nm2": {"H2(g)": 9.7, "Rh(EtCp)(cod)(g)": -1.2, "cod(g)": 0.0068}, "left_on_each_nm2": {"CCHCHCC*": 2.5, "CCHCC*": 0.9, "C*": 0.82, "C2*": 0.48, "CCHC*": 0.14}, "one_of_its_routes": "Rh(EtCp)(cod)(g) → Rh(s) + 3 CCHCHCC* + 15/2 H2(g)", "steps": [{"step": "Rh(EtCp)(cod)(g) → Rh(EtCp)(cod)*", "values": "as above"}, {"step": "Rh(EtCp)(cod)* → Rh(cyclo[CH2CH2CHCHCH2CHCHCH])(EtCp)* + H*", "values": "as above"}, {"step": "Rh(cyclo[CH2CH2CHCHCH2CHCHCH])(EtCp)* → Rh(EtCp)* + cyclo[CH2CH2CHCHCH2CHCHCH]*", "values": "as above"}, {"step": "cyclo[CH2CH2CHCHCH2CHCHCH]* → cyclo[CCH2CH2CHCHCH2CHCH]* + H*", "values": "as above"}, {"step": "cyclo[CCH2CH2CHCHCH2CHCH]* → cyclo[CCCH2CH2CHCHCH2CH]* + H*", "values": "as above"}, {"step": "cyclo[CCCH2CH2CHCHCH2CH]* → cyclo[CCCH2CH2CCHCH2CH]* + H*", "values": "as above"}, {"step": "Rh(EtCp)* → Rh(cyclo[C(CHCH3)CHCHCHCH])* + H*", "values": "as above"}, {"step": "cyclo[CCCH2CH2CCHCH2CH]* → cyclo[CCCH2CH2CCCH2CH]* + H*", "values": "as above"}, {"step": "Rh(cyclo[C(CHCH3)CHCHCHCH])* → Rh* + cyclo[C(CHCH3)CHCHCHCH]*", "values": "as above"}, {"step": "cyclo[CCCH2CH2CCCH2CH]* → cyclo[CCCH2CHCCCHCH2]* + H*", "values": "as above"}, {"step": "cyclo[CCCH2CHCCCHCH2]* → CCHCH2CCCH2CHC*", "values": "as above"}, {"step": "cyclo[C(CHCH3)CHCHCHCH]* → cyclo[C(CHCH2)CHCHCHCH]* + H*", "values": "as above"}, {"step": "cyclo[C(CHCH2)CHCHCHCH]* → cyclo[C(CHCH)CHCHCHCH]* + H*", "values": "as above"}, {"step": "CCHCH2CCCH2CHC* → CCHCH2CCCHCHC* + H*", "values": "as above"}, {"step": "cyclo[C(CHCH)CHCHCHCH]* → cyclo[C(CHCH)CCHCHCH]* + H*", "values": "as above"}, {"step": "CCHCH2CCCHCHC* → CCH2CHC* + CCHCHC*", "values": "as above"}, {"step": "cyclo[C(CHCH)CCHCHCH]* → cyclo[C(CHC)CCHCHCH]* + H*", "values": "as above"}, {"step": "cyclo[C(CHC)CCHCHCH]* → cyclo[C(CHC)CCCHCH]* + H*", "values": "as above"}, {"step": "cyclo[C(CHC)CCCHCH]* → CCHCHC(C)CHC*", "values": "as above"}, {"step": "CCHCHC(C)CHC* → CCHCHCC* + CHC*", "values": "as above"}, {"step": "CCH2CHC* → CCHCHC* + H*", "values": "as above"}, {"step": "CHC* → C2* + H*", "values": "as above"}, {"step": "C2* → 2 C*", "rev-vdW-DF2": [-0.57, 1.45, -1.9, 0.8, 2.6], "r²SCAN+rVV10": [-0.72, 1.53, -2.7, 0.1, 2.0], "optB88-vdW": [-0.42, 1.48, -2.2, 0.5, 2.3], "RPBE": [-0.5, 1.4, -1.4, 1.2, 2.9], "bonds_at_the_saddle": "C–C 1.93 Å", "log10_prefactor": 13.5}, {"step": "CCHCHC* + C* → CCHCHCC*", "times": "2", "values": "as above"}, {"step": "2 H* → H2*, with no saddle by assumption", "times": "15/2", "values": "as above"}, {"step": "H2* → H2(g)", "times": "15/2", "values": "as above"}, {"step": "Rh* → Rh(s)", "values": "as above"}]}, "by_thermodynamics": {"about": "Each reactant's most favourable overall reaction by itself or with the film, whatever its rate, among the calculated solids and this network's gases, by rev-vdW-DF2's free energy at 300 °C.", "Rh(EtCp)(cod)": {"reaction": "Rh(EtCp)(cod)(g) → Rh(s) + 39/4 C(s) + 21/4 CH4(g)", "electronic energy, and free energy at 200, 300 and 400 °C with each gas at 1 bar, in eV": {"rev-vdW-DF2": [-5.4, -8.44, -9.0, -9.54], "r²SCAN+rVV10": [-5.55, -8.59, -9.15, -9.69], "optB88-vdW": [-5.59, -8.63, -9.19, -9.73], "RPBE": [-4.87, -7.9, -8.46, -9.0]}, "agreement": "The functionals agree on the sign at 300 °C, where they differ by up to 0.73 eV, or 8% of its mean size."}, "O2": {"reaction": "Rh(s) + O2(g) → RhO2(s)", "electronic energy, and free energy at 200, 300 and 400 °C with each gas at 1 bar, in eV": {"rev-vdW-DF2": [-2.83, -1.84, -1.65, -1.45], "r²SCAN+rVV10": [-3.03, -2.04, -1.85, -1.66], "optB88-vdW": [-3.05, -2.07, -1.87, -1.68], "RPBE": [-1.83, -0.85, -0.65, -0.46]}, "agreement": "The functionals agree on the sign at 300 °C, where they differ by up to 1.22 eV, or 81% of its mean size."}, "H2": "none"}, "decomposition_in_the_gas": {"method": "Single points in Gaussian bases in our DFT code, on PBE0-D3(BJ) structures, for the single steps that a search with the learned potential OrbMol-v2 found likeliest. Saddles have transition-state theory's rates, and bonds that break without one a ceiling, from rejoining at every collision. The rates are for 10 Pa of the vapour in 100 Pa of N2, and are forward ones alone, so less is lost where the products rejoin. Surfaces, chains and routes of several steps aren't counted, and can be far faster. Against 5 measured rates of silanes' and aluminium alkyls' eliminations at high pressure, the rates were off by a mean factor of 18.1 in ωB97M-V, 19.8 in PBE0-D3(BJ) and 86.0 in r²SCAN-D4. As free-energy barriers, in ωB97M-V, 8 differences between them of over 0.2 eV (0.68 on average) were 29% off, and 100% had the right sign. So ωB97M-V missed our pass mark (tenfold, with differences under 50% off and 85% right in sign). No transition metal's rate was checked, nor the slowing at low pressure. These rates aren't in the simulation.", "Rh(EtCp)(cod)": {"fastest_at_400_°C": "Rh(EtCp)(cod) → Rh(EtCp) + cod", "doubts": ["A cyclic diene can pass its hydrogens to the metal and on to another ligand, or lose them as H2, in several steps, which the total lacks.", "Some of these results are doubtful; see the notes after them."], "log10 of a ceiling on the calculated channels' forward rate per second at 200, 300 and 400 °C": {"ωB97M-V": [-15.5, -9.0, -4.5], "PBE0-D3(BJ)": [-16.2, -10.0, -5.5], "r²SCAN-D4": [-12.9, -7.2, -3.3], "ωB97M(2)": [-18.1, -11.7, -7.0]}, "notes_on_the_results": {"doubts": ["The fastest channel, Rh(EtCp)(cod) → Rh(EtCp) + cod, needs a change of spin, so its real rate may be lower by many powers of ten.", "ωB97M-V's energy of Rh(EtCp)(cod) → Rh(EtCp) + cod is 54 kJ/mol below CCSD(T)'s 402 (both electronic), so the main value is unsure."]}}, "O2": {"fastest_at_400_°C": "O2 → 2 O", "log10 of a ceiling on the calculated channels' forward rate per second at 200, 300 and 400 °C": {"ωB97M-V": [-48.3, -38.7, -32.0], "PBE0-D3(BJ)": [-49.1, -39.4, -32.5], "r²SCAN-D4": [-51.4, -41.2, -34.1], "ωB97M(2)": [-47.9, -38.4, -31.7], "CCSD(T)": [-45.8, -36.6, -30.2]}}, "H2": {"fastest_at_400_°C": "H2 → 2 H", "log10 of a ceiling on the calculated channels' forward rate per second at 200, 300 and 400 °C": {"ωB97M-V": [-39.8, -31.6, -25.8], "PBE0-D3(BJ)": [-38.0, -30.1, -24.5], "r²SCAN-D4": [-39.4, -31.3, -25.6], "ωB97M(2)": [-39.8, -31.6, -25.8], "CCSD(T)": [-40.2, -31.9, -26.1]}}}}, "simulated_growth": {"about": "Simulated every 25 °C. Growth is the metal's atoms a nm² in the last cycle, and counts from 0.15. It's unlimited, as in chemical vapour deposition, if it's over 30 or if a dose of the precursor by itself still deposits over a quarter as much after 200 to 1,900 s of it, on the shared steps, which lack any traps or routes that this cycle's add. That deposit may then still be changing, by tenfold or more. What one reactant deposits otherwise is named at about that share, and etching is a net loss of the metal. Such rates assume an endless supply of gas. Self-limited growth needn't be saturated, since the cycle may clear the residues that stop a reactant by itself. A window is where growth is self-limited, the metal's share of the deposit is within 9 at.% of the film's, the precursor doesn't go on depositing with its residues, and no foreign solid is named. One is named only if it's favoured at the end of every dose (in unlimited growth, of the precursor's), among the elements and the incomplete set of compounds, nearly all binary, that were calculated. The face also has to hold over one atom a nm² of each of its foreign elements, even if only in whole ligands, so a solid may be favoured within a window too. Of several, the one that gains most for each of its atoms is named, though another may be more stable. Where the cycles swing, and no solid passes that test in all of them, one that passes it in over half of them is named. Wherever growth passed those tests as self-limited, up to five cycles were also run with the precursor's dose 100 times as long, and likewise with that of any co-reactant with Al or Zn. The precursor's part of a deposit is its metal, and that co-reactant's is all the rest. Unless that part was then under 4.5 atoms a nm², or under 7.5 times the usual growth, whole runs followed with the dose 10 and 100 times as long, and one that swings gives its mean. A rise from one length to the next is steep if each usual dose's length adds over 0.15 atoms a nm², and over a quarter of the usual growth. Growth doesn't count as self-limited where that part passes 45 atoms a nm² (80 for the precursor on a metal, with a co-reactant of Si or B, or with one of Al or Zn where the precursor alone deposits under 0.15) with or after a steep rise, even if it then levels off. Where the hundredfold dose gave under 45, but over 13.5 and over 22.5 times the usual growth, a dose 1,000 times as long was run too, which counts only if its own rise is steep. All those runs start from the clean face, which a longer dose can poison sooner, so a rise can be missed. The amounts are given up to 400 °C, and not for the further runs. All four functionals put every checked deposition from a halide, a carbonyl or RuO4 too far uphill, by about half of its enthalpy's mean size, so a lack of growth, or etching, may be false even where they agree.", "doubt": "In the model all sites are alike, and each fragment and top has the best place that was found, so on this face every site can act as the step's edge, and the terraces have no paths of their own. As the precursor lands, a ligand already lets go of much of its hold on the metal, so its binding includes that, and its first barriers aren't those of the whole molecule. Whether a search finds such a form is partly chance, and can make similar precursors' binding differ by over 2 eV. The precursor's carbon has no sink in the model's main runs, so any that stays shuts the face, and limits the growth by assumption. A lack of deposition by the precursor alone, or a window's upper end, is therefore no sign that it's stable. In the other limit, if its carbon can also become graphite with no barrier, which may be too easy, the precursor alone first goes on depositing at 275 °C in rev-vdW-DF2. Only bare C atoms and chains become graphite, so any other fragments can jam the face, and delay that by over 100 K. RhO2 leaves as fast as its vapour pressure in the model allows at 350 to 425 °C in RPBE. That rate is an upper bound, and the pressure can be several powers of ten off, so any etching, onset or end of growth there is unsure. At 50 °C in RPBE the cycles don't settle, but swing, and their mean is given. Such swings need the model's uniform layer, and may not be real. Up to 400 °C the film is etched as RhO2 in only some functionals (375 to 400 °C in RPBE), so that may be their error. At 375 °C that gas's vapour pressure is about 1e-17 Pa in rev-vdW-DF2, 1e-23 Pa in r²SCAN+rVV10, 1e-18 Pa in optB88-vdW and 1e-5 Pa in RPBE. Near or below the simulated amounts of O*, DFT's layers rebuild the face or react, so their saturation is unsure, and a real face may go on reacting.", "rev-vdW-DF2": {"outcomes": {"50 to 75 °C": "no growth of Rh, with solid C favoured", "100 to 150 °C": "no growth of Rh", "175 to 650 °C": "self-limited growth"}, "°C": [100, 150, 200, 250, 300, 350, 400], "Rh in a cycle": [0.011, 0, 1.4, 1.4, 1.4, 1.3, 1.3], "Rh from the precursor alone, with no sink for its carbon": [0, 0, 0, 0, 0, 0, 0], "Rh from the precursor alone, if its residues can form solids, and its carbon graphite, with no barrier": [0, 0, 0, 0, 1.8, 2.1, 7.0], "still_changing_in_the_last_cycle": "125 °C", "C left in broken ligands by its first dose": [20, 21, 21, 21, 20, 19, 18], "at_150_°C_where_the_cycles_give_no_growth": {"left_on_each_nm2": {"CCHCH2CCCHCHC*": 2.2, "CCHCHCC*": 0.84, "CCHCHCHC*": 0.058, "H*": 0.054}, "most_limiting_step": "CCHCH2CCCHCHC* → CCH2CHC* + CCHCHC*, in the dose and purge of H2. Its barrier on the bare face is 1.60 eV. Made ten times faster both ways, it raises the growth a few cycles later from 0.0011 to 0.011, the most of 47 tried that pile up no residue. Over the last 20 of 200 more cycles the mean growth is 0.01 with that haste, and 0.0011 without."}}, "r²SCAN+rVV10": {"outcomes": {"50 to 75 °C": "no growth of Rh, with solid C favoured", "100 to 175 °C": "no growth of Rh", "200 to 650 °C": "self-limited growth"}, "°C": [100, 150, 200, 250, 300, 350, 400], "Rh in a cycle": [0.016, 0.0077, 1.2, 1.4, 1.4, 1.4, 1.3], "Rh from the precursor alone, with no sink for its carbon": [0, 0, 0, 0, 0, 0, 0], "Rh from the precursor alone, if its residues can form solids, and its carbon graphite, with no barrier": [0, 0, 0, 0, 1.5, 1.7, 2.8], "C left in broken ligands by its first dose": [20, 21, 21, 21, 21, 20, 20], "at_175_°C_where_the_cycles_give_no_growth": {"left_on_each_nm2": {"H*": 2.1, "CCHCHCC*": 1.7, "CCHCHCHC*": 0.89, "CCHCHC(C)CHC*": 0.42}, "most_limiting_step": "CCHCH2CCCHCHC* → CCH2CHC* + CCHCHC*, in the dose and purge of H2. Its barrier on the bare face is 1.55 eV. Made ten times faster both ways, it raises the growth a few cycles later from 0.012 to 0.33, the most of 46 tried that pile up no residue. Over the last 20 of 200 more cycles the mean growth is 0.31 with that haste, and 0.004 without."}}, "optB88-vdW": {"outcomes": {"50 °C": "no growth of Rh, with solid C favoured", "75 to 175 °C": "no growth of Rh", "200 to 650 °C": "self-limited growth"}, "°C": [100, 150, 200, 250, 300, 350, 400], "Rh in a cycle": [0.0068, 0.0086, 1.1, 1.4, 1.4, 1.4, 1.4], "Rh from the precursor alone, with no sink for its carbon": [0, 0, 0, 0, 0, 0, 0], "Rh from the precursor alone, if its residues can form solids, and its carbon graphite, with no barrier": [0, 0, 0, 0, 1.7, 2.2, 3.2], "C left in broken ligands by its first dose": [21, 21, 21, 21, 21, 21, 20], "at_175_°C_where_the_cycles_give_no_growth": {"left_on_each_nm2": {"CCHCHCC*": 1.6, "CCHCH2CCCHCHC*": 1.4, "CHCCCHCHC*": 0.29, "CCHCHCHC*": 0.051}, "most_limiting_step": "CCHCH2CCCHCHC* → CHCCCH2CHC* + CHC*, in the dose and purge of H2. Its barrier on the bare face is 1.29 eV. Made ten times faster both ways, it raises the growth a few cycles later from 0.0053 to 0.013, the most of 67 tried that pile up no residue. Over the last 20 of 200 more cycles the mean growth is 0.069 with that haste, and 0.002 without."}}, "RPBE": {"outcomes": {"50 to 350 °C": "no growth of Rh", "375 to 650 °C": "etching"}, "°C": [100, 150, 200, 250, 300, 350, 400], "Rh in a cycle": [0, 0, 0, 0, 0, -0.07, -1.9], "Rh from the precursor alone, with no sink for its carbon": [0, 0, 0, 0, 0, 0, 0], "Rh from the precursor alone, if its residues can form solids, and its carbon graphite, with no barrier": [0, 0, 0, 0, 0, 0, 0], "where_the_layer_swings_from_cycle_to_cycle_so_that_the_last_ones'_mean_is_given": "50 °C", "C left in broken ligands by its first dose": [0, 0, 0, 0, 0, 0, 0], "at_350_°C_where_the_cycles_give_no_growth": {"left_on_each_nm2": {}}}, "rev-vdW-DF2, if every adsorbate crowds every other": {"50 °C": "no growth of Rh", "75 to 275 °C": "no growth of Rh, with solid C favoured", "300 to 650 °C": "self-limited growth"}}, "one_simulated_cycle": {"about": "Cycle 3 of rev-vdW-DF2's simulation at 300 °C, on each nm². Only the largest amounts are given.", "doses": [{"dose": "Rh(EtCp)(cod)", "gases_given_off_less_taken_up": {"H2(g)": 9.3, "Rh(EtCp)(cod)(g)": -1.4, "cod(g)": 0.024}, "left_after_its_purge": {"CCHCHCC*": 1.9, "CCHCHCHC*": 0.8, "CCHCH2CCCHCHC*": 0.48, "C2*": 0.29, "CCHCHC(C)CHC*": 0.13, "CCHCHCHCC*": 0.12}}, {"dose": "O2", "gases_given_off_less_taken_up": {"O2(g)": -32, "CO2(g)": 20, "H2O(g)": 4.8}, "left_after_its_purge": {"O*": 18, "RhO2*": 0.93}}, {"dose": "H2", "gases_given_off_less_taken_up": {"H2(g)": -20, "H2O(g)": 20}, "left_after_its_purge": {}}]}, "simulated_window_up_to_400_°C": {"rev-vdW-DF2": "175 to 400 °C", "r²SCAN+rVV10": "200 to 400 °C", "optB88-vdW": "200 to 400 °C", "RPBE": "none", "agreement": "The functionals disagree on whether there is one.", "rev-vdW-DF2, if every adsorbate crowds every other": "300 to 400 °C", "rev-vdW-DF2, if the steps whose tops weren't found have no barrier": "175 to 400 °C", "what the precursor's own deposition leaves of each window if its carbon can also become graphite with no barrier": {"rev-vdW-DF2": "175 to 250 °C", "r²SCAN+rVV10": "200 to 275 °C", "optB88-vdW": "200 to 250 °C"}, "caveat": "Within rev-vdW-DF2's window, a long dose of the precursor by itself favours solid C. It might go on decomposing on that solid, which the model can't show, so a real window may end far lower.", "solids_within_a_cycle": "At 300 °C rev-vdW-DF2 favours solid C after Rh(EtCp)(cod), by 0.83 eV an atom; and RhO2 after O2, by 0.44 eV an atom. The model keeps such atoms on top, for another dose to remove, so a real film may be less pure, or that solid."}}